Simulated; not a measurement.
{"what": "The passage of one Cs atom through monolayer 1T-PtSe₂ with one Se vacancy in the upper face.", "series": ["Metals through monolayer 1T-PtSe₂ with one Se vacancy in the upper face (the metal changes)", "Cs through openings in monolayer 1T-PtSe₂ (the opening changes)", "Cs through sheets with one chalcogen vacancy in the upper face (the sheet changes)"], "method": "Plane-wave PAW DFT in our DFT code, with a smooth cutoff about 570 eV, Gaussian smearing of 0.01 eV, a dipole correction and a search for lower electronic states at each minimum and top. Structures, and every value that names no other method, are from r²SCAN+rVV10 on Γ alone, at its own lattice constant. The values of HSE06+rVV10, rev-vdW-DF2, RPBE are single points at those structures, and not their own minima or saddles. HSE06's rVV10 has our DFT code's own fitted damping. RPBE has no dispersion. Each value under energies includes the change that r²SCAN+rVV10 gave on a Γ-centred 3×3 k-mesh. The periodic cell is neutral, with one guest, and the sheet free-standing, with no substrate, metal film or field. Energies are static, with no zero-point or thermal terms, and with collinear spin and no spin–orbit coupling.", "search": "The learned potential PET-MAD-S 1.6 proposed the structures: it dropped the atom on up to ten spots of each face (or of one, where they're alike) and put it at 16 random places in the sheet, all within 2.7 Å of the defect's middle, and relaxed 15 ways through, of which 2 had their minima relaxed in DFT. The minima and tops given here were then relaxed in r²SCAN+rVV10, with every atom free and the cell fixed, the tops by a climbing elastic band. The atom was also dropped into the widest channel in r²SCAN+rVV10 itself. The path is the lowest over all those hops, which may be joined through copies by symmetry. Hops that looked far lower than the highest weren't climbed. No path was tried on which the atom stays behind in place of one of the sheet's, so a lower route may exist.", "lab_check": "The barriers are unchecked, as we found no measured one for a metal's passage through a known opening. Against related measurements, mostly on supported sheets or bulk crystals, r²SCAN+rVV10 missed two of our marks. Taking a top under the free atom's energy plus 0.3 eV as passable, it gave 4 of 5 reported outcomes (3 of them inferred with DFT's help), but not the only one that was blocked, Au at bilayer silica. For K on graphene it gave a binding 46% (0.46 eV) stronger, and a height just over 7% lower, than those on graphite, against marks of 25% and 7%. It met our marks on 6 bond lengths in graphene's holes (1.2% off on average; 4 are EXAFS fits of N-doped carbon powders) and on adatoms' sites and magnetism (5 of 6 right, but not Co's site).", "known_errors": "The search can miss a lower path or minimum. A second one, with other random starts and twice the effort, moved 5 of 58 random cases' barriers by over 0.1 eV: one down by 0.4 eV (53%), and four up by 8 to 14%. Another learned potential led DFT to a barrier over 0.1 eV lower in 2 of 27 (by 4 to 5%), and to such a deeper minimum in 1 of 28 (by 7% of its binding). Cells about twice as large moved 10 barriers by 0.05 eV on average (1.5% of their mean, but 45% of the smallest), and their binding energies by up to 7%, though the cases that depend most on the k-mesh weren't among them. In 4 cases VASP, on the same structures, differed by up to 0.02 eV in the barrier (at most 8%) and up to 0.13 eV in the binding energy (29% of that one).", "definitions": "A minimum counts if the guest has pulled none of the sheet's atoms from its place and lies within 3.5 Å of the defect's axis, or else only where no other was found. A landing is the lowest such one that an atom dropped from that side relaxed into, which can lie within the sheet, or at which the proposed paths stopped at over 1.8 Å from the middle on that side, if the way from there has the same top. A barrier is the path's top over that landing, so it leaves out the energy to get away again afterwards. The binding energy is the free atom's and the empty sheet's, less that of the deepest minimum that counts, which needn't lie on the path. A height is over the sheet's middle plane, as that lies about the atom. The solid metal is bcc Cs.", "empty_sheet": {"cell": "Pt16Se31", "unstrained_lattice_constant_A": 3.684, "faces_are_alike": false, "widest_straight_channel_radius_to_the_nuclei_A": 2.09, "cell_moment_muB": {"r²SCAN+rVV10": 0.0, "HSE06+rVV10": 0.0, "rev-vdW-DF2": 0.0, "RPBE": 0.0}, "highest_filled_and_lowest_empty_level_from_the_upper_vacuum_eV": {"r²SCAN+rVV10": [-5.75, -4.65], "HSE06+rVV10": [-5.93, -4.52]}, "about": "This is the lowest form that was found from starts near the plain cut. One whose atoms have hopped to other sites could be lower.", "largest_move_as_the_opening_relaxed_A": 0.09}, "free_atom_moment_muB": {"r²SCAN+rVV10": 1.0, "HSE06+rVV10": 1.0, "rev-vdW-DF2": 1.0, "RPBE": 1.0}, "energies": {"barrier_from_above_eV": {"r²SCAN+rVV10": 5.67, "HSE06+rVV10": 5.68, "rev-vdW-DF2": 5.05, "RPBE": 5.29}, "barrier_from_below_eV": {"r²SCAN+rVV10": 5.2, "HSE06+rVV10": 5.28, "rev-vdW-DF2": 4.56, "RPBE": 4.9}, "binding_energy_eV": {"r²SCAN+rVV10": 3.28, "HSE06+rVV10": 3.3, "rev-vdW-DF2": 2.86, "RPBE": 2.33}, "top_over_the_free_atom_eV": {"r²SCAN+rVV10": 2.39, "HSE06+rVV10": 2.39, "rev-vdW-DF2": 2.19, "RPBE": 2.95}, "deepest_minimum_over_the_solid_metal_eV": {"r²SCAN+rVV10": -2.5}, "top_over_the_solid_metal_eV": {"r²SCAN+rVV10": 3.17}, "deepest_minimum_over_an_adatom_on_the_perfect_sheet_eV": {"r²SCAN+rVV10": -1.06, "HSE06+rVV10": -1.16, "rev-vdW-DF2": -0.91, "RPBE": -0.79}, "top_over_an_adatom_on_the_perfect_sheet_eV": {"r²SCAN+rVV10": 4.61, "HSE06+rVV10": 4.52, "rev-vdW-DF2": 4.14, "RPBE": 4.5}}, "agreement": {"barrier_from_above": "The 4 functionals span 0.63 eV (11% of r²SCAN+rVV10's value), and agree on the sign.", "binding_energy": "The 4 functionals span 0.97 eV (30% of r²SCAN+rVV10's value), and agree on the sign.", "top_over_the_free_atom": "The 4 functionals span 0.76 eV (32% of r²SCAN+rVV10's value), and agree on the sign."}, "rates": {"about": "log₁₀ of the passages a second of an atom at the upper landing, by Arrhenius's law with an assumed, and not calculated, attempt frequency of 10¹³ per second. It leaves out getting away on the far side, and the atom's leaving by easier ways.", "at_100_C": {"r²SCAN+rVV10": -63.6, "HSE06+rVV10": -63.7, "rev-vdW-DF2": -55.2, "RPBE": -58.4, "spread_in_decades": 8.5}, "at_400_C": {"r²SCAN+rVV10": -29.5, "HSE06+rVV10": -29.5, "rev-vdW-DF2": -24.8, "RPBE": -26.6, "spread_in_decades": 4.7}}, "landing_from_above": {"height_A": 3.09, "nearest_neighbours_A": {"Pt": [3.73, 3.73, 3.81]}, "guest_hirshfeld_moment_muB": 0.01, "guest_bader_charge_e": 0.86, "largest_move_of_a_sheet_atom_A": 0.15, "cell_moment_muB": {"r²SCAN+rVV10": 1.0, "HSE06+rVV10": 1.0, "rev-vdW-DF2": 1.0, "RPBE": 1.0}, "highest_filled_and_lowest_empty_level_from_the_upper_vacuum_eV": {"r²SCAN+rVV10": [-4.21, -3.86], "HSE06+rVV10": [-4.55, -3.73]}}, "landing_from_below": {"height_A": -4.02, "nearest_neighbours_A": {"Se": [3.44, 3.47, 3.48]}, "guest_hirshfeld_moment_muB": 0.0, "guest_bader_charge_e": 0.88, "largest_move_of_a_sheet_atom_A": 0.15, "cell_moment_muB": {"r²SCAN+rVV10": 1.0, "HSE06+rVV10": 1.0, "rev-vdW-DF2": 1.0, "RPBE": 1.0}, "highest_filled_and_lowest_empty_level_from_the_upper_vacuum_eV": {"r²SCAN+rVV10": [-5.03, -4.66], "HSE06+rVV10": [-5.38, -4.54]}}, "top_of_the_path": {"height_A": -0.74, "nearest_neighbours_A": {"Pt": [3.02, 3.41, 3.42, 3.84, 3.84], "Se": [3.12, 3.12, 3.39, 3.67, 3.67, 3.77]}, "guest_hirshfeld_moment_muB": 0.03, "guest_bader_charge_e": 0.75, "sheet_bonds_opened": ["Pt–Se from 2.47 to 5.27 Å", "Pt–Se from 2.47 to 5.27 Å"], "sheet_bonds_made": ["Pt–Pt from 3.70 to 2.74 Å", "Pt–Pt from 3.70 to 2.74 Å", "Pt–Se from 4.52 to 2.69 Å"], "largest_move_of_a_sheet_atom_A": 2.19, "cell_moment_muB": {"r²SCAN+rVV10": 1.0, "HSE06+rVV10": 1.0, "rev-vdW-DF2": 1.0, "RPBE": 1.0}, "highest_filled_and_lowest_empty_level_from_the_upper_vacuum_eV": {"r²SCAN+rVV10": [-5.37, -5.14], "HSE06+rVV10": [-5.55, -5.03]}, "energy_of_bending_the_sheet_alone_eV": 5.41}, "path": {"about": "From above to below, in r²SCAN+rVV10, without the finer mesh. Energies count from the landing from above, and the images' include the smearing's entropy.", "steps": [{"minimum_eV": 0.0, "height_A": 3.09, "nearest_neighbours_A": {"Pt": [3.73, 3.73, 3.81]}}, {"hop": "climbed", "top_eV": 5.51, "images_height_A": [3.09, 2.64, 1.84, 0.48, -0.74, -2.47, -3.76, -4.07, -4.02], "images_eV": [0.0, 2.22, 3.51, 4.92, 5.51, 4.66, 3.06, 0.46, 0.44], "images_cell_moment_muB": [1.0, 1.0, 1.0, 1.0, 1.0, 1.0, 1.0, 1.0, 1.0]}, {"minimum_eV": 0.44, "height_A": -4.02, "nearest_neighbours_A": {"Se": [3.44, 3.47, 3.48]}}], "crosses_this_far_from_the_axis_A": 1.0, "higher_paths_tops_eV": [6.64]}, "structures": {"about": "Cartesian positions in Å, from r²SCAN+rVV10, of the guest and of 24 of the sheet's atoms about its way.", "cell": [[14.737, 0.0, 0.0], [-7.368, 12.763, 0.0], [0.0, 0.0, 17.0]], "empty": ["Pt -1.81 1.04 -0.08", "Se -1.84 -1.06 -1.37", "Pt -3.67 4.24 0.03", "Se -1.80 3.12 1.31", "Se -3.71 2.14 -1.32", "Pt 0.00 -2.09 -0.08", "Se 1.81 -3.12 1.31", "Se 0.00 -4.29 -1.31", "Pt 1.81 1.04 -0.08", "Se 3.61 0.00 1.31", "Se 1.84 -1.06 -1.37", "Pt 0.00 4.24 -0.02", "Se 1.80 3.13 1.31", "Se 0.00 2.12 -1.37", "Se -1.85 5.31 -1.32", "Pt 3.67 -2.12 -0.02", "Se 3.71 2.14 -1.32", "Se 1.85 5.31 -1.32", "Pt -5.50 1.06 0.03", "Se -3.61 0.00 1.31", "Se -5.52 -1.05 -1.32", "Pt -3.67 -2.12 -0.02", "Se -1.81 -3.12 1.31", "Se -3.67 -4.26 -1.32"], "landing_from_above": ["Cs -0.08 -0.04 3.03", "Pt -1.79 1.06 -0.09", "Se -1.81 -1.05 -1.37", "Pt -3.69 4.25 0.02", "Se -1.81 3.13 1.29", "Se -3.82 2.21 -1.38", "Pt 0.02 -2.08 -0.09", "Se 1.81 -3.13 1.30", "Se 0.00 -4.41 -1.38", "Pt 1.81 1.04 -0.09", "Se 3.60 -0.02 1.32", "Se 1.84 -1.06 -1.38", "Pt 0.00 4.25 -0.02", "Se 1.79 3.12 1.32", "Se 0.01 2.13 -1.38", "Se -1.85 5.31 -1.32", "Pt 3.68 -2.13 -0.02", "Se 3.73 2.15 -1.32", "Se 1.85 5.31 -1.31", "Pt -5.51 1.07 0.04", "Se -3.60 0.02 1.29", "Se -5.52 -1.05 -1.31", "Pt -3.66 -2.11 -0.02", "Se -1.79 -3.12 1.29", "Se -3.67 -4.25 -1.31"], "landing_from_below": ["Cs -0.03 -0.01 -4.04", "Pt -1.82 1.07 -0.06", "Se -1.83 -1.06 -1.30", "Pt -3.69 4.25 0.00", "Se -1.83 3.14 1.30", "Se -3.82 2.20 -1.41", "Pt 0.02 -2.12 -0.06", "Se 1.81 -3.16 1.30", "Se 0.00 -4.40 -1.40", "Pt 1.85 1.06 -0.05", "Se 3.63 -0.01 1.33", "Se 1.85 -1.06 -1.31", "Pt 0.00 4.26 0.00", "Se 1.81 3.14 1.33", "Se 0.01 2.13 -1.31", "Se -1.85 5.32 -1.32", "Pt 3.69 -2.13 0.00", "Se 3.74 2.16 -1.33", "Se 1.85 5.32 -1.31", "Pt -5.51 1.07 0.01", "Se -3.62 0.02 1.31", "Se -5.52 -1.06 -1.31", "Pt -3.68 -2.12 0.01", "Se -1.79 -3.15 1.31", "Se -3.68 -4.25 -1.31"], "top_of_the_path": ["Cs -1.31 0.76 -0.69", "Pt -3.26 1.88 1.34", "Se -1.89 -2.07 -1.87", "Pt -3.69 4.30 0.12", "Se -1.64 3.55 1.67", "Se -4.17 2.40 -1.49", "Pt 0.04 -2.35 -0.28", "Se 1.81 -3.09 1.26", "Se 0.02 -4.52 -1.48", "Pt 2.05 1.14 -0.29", "Se 3.58 -0.03 1.26", "Se 1.88 -1.08 -1.48", "Pt 0.11 4.27 -0.06", "Se 1.93 3.13 1.23", "Se 0.84 2.67 -1.87", "Se -1.84 5.29 -1.27", "Pt 3.69 -2.13 -0.06", "Se 3.92 2.24 -1.48", "Se 1.90 5.38 -1.34", "Pt -5.57 1.05 0.12", "Se -3.89 -0.35 1.68", "Se -5.50 -1.06 -1.26", "Pt -3.65 -2.23 -0.06", "Se -1.75 -3.23 1.23", "Se -3.71 -4.34 -1.34"]}, "run_times": ["relaxation with r²SCAN+rVV10 in our DFT code (3 atoms): 9 s on 8 vCPUs (AMD EPYC).", "starting structures, relaxed by the learned potential PET-MAD-S 1.6 (47 atoms): 26 s on 4 vCPUs (AMD EPYC).", "r²SCAN+rVV10 relaxations in our DFT code, with searches for lower electronic states, 19 runs (47 to 48 atoms): 102 to 585 s each on 16 vCPUs (AMD EPYC, Intel Xeon).", "a search for resting places and paths, by the learned potential PET-MAD-S 1.6 (48 atoms): 1,310 s on 8 vCPUs (AMD EPYC).", "r²SCAN+rVV10 climbing elastic band in our DFT code, with a search for lower electronic states at its top, 2 runs (48 atoms): 1,380 to 1,556 s each on 16 vCPUs (AMD EPYC).", "single points in our DFT code, with searches for lower electronic states, by r²SCAN+rVV10, rev-vdW-DF2, RPBE, 5 runs (1 to 48 atoms): 45 to 2,534 s each on 16 vCPUs (AMD EPYC, Intel Xeon).", "HSE06+rVV10 single point in our DFT code, started from r²SCAN+rVV10's, with searches for lower electronic states, 4 runs (1 to 48 atoms): 14 to 64 s each on one H100.", "single points in our DFT code, with searches for lower electronic states, by r²SCAN+rVV10 (47 atoms): 95 s on 16 vCPUs (AMD EPYC).", "HSE06+rVV10 single point in our DFT code, started from r²SCAN+rVV10's, with searches for lower electronic states (47 atoms): 42 s on one H200.", "r²SCAN+rVV10 relaxation of the solid metal in our DFT code (1 atoms): 14 s on 8 vCPUs (AMD EPYC)."]}